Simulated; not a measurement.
{"material": "amorphous Y₀.₉La₀.₁O₀.₉₁N₀.₃₉ on monolayer MoS₂", "family": "amorphous insulators on monolayer channels", "design": {"channel": "MoS2", "host": "Y", "guest": "La", "share": 0.1, "nitrogen": 0.3}, "what": "one cell of amorphous Y₀.₉La₀.₁O₀.₉₁N₀.₃₉", "formula": "La4Y39N17O39", "method": "Quenched from the melt with the learned potential PET-MAD, which also gave the vibrations, and relaxed with its cell in r²SCAN (our DFT code). The gap with vibrations is from one snapshot, so its difference from the gap at rest is noisy. A gap is at Γ. It passes over one filled level for every 20 anions, and up to as many empty ones that are spread over fewer than ten atoms. The optical permittivity is from r²SCAN in VASP.", "check_against_measurements": {"summary": "This method failed its check, against 20 barriers for holes by photoemission on MoS₂ and WS₂ of one or more layers. A change of insulator was 1.31 eV off (root mean square), where 0.5 was allowed and predicting no change gives 1.28. The values were 1.0 eV off, and the worst, one each of TiO₂ and ZnO, 2.5 eV. Three changes of channel on silica were 0.95 eV off, against 0.57. Six conduction edges by internal photoemission were from 0.4 eV too low to 1.4 eV too high. These figures are from before hydrogen was tethered to the anions in the melt. The channel's gap, which the barrier for electrons subtracts, is unchecked, as are the density, the permittivity and the bonds.", "properties": {}}, "caveats": ["By our own rule, a cell is partly crystallised if its cations' strongest Bragg peak is over half a perfect crystal's. Glassy ones have 0.15 to 0.4 of it, and some lie between.", "The hybrid's gaps of these glasses can miss those of real films by about 2 eV either way. Silica's is 9.9 eV against a measured 8.9 (Afanas'ev and Stesmans, 2000)."], "quench_ps": 13.8, "partly_crystallised": false, "density_g_cm3": 5.078, "optical_permittivity_zz": 4.653, "gap_ev": {"r2scan": 2.437, "hse06": 3.135, "dielectric_dependent_pbe0": 3.597, "dielectric_dependent_pbe0_with_vibrations": 3.312}, "cations": {"La": {"anions_around": 5.5, "median_bond_angstrom": 2.414}, "Y": {"anions_around": 5.692, "median_bond_angstrom": 2.299}}, "largest_force_left_ev_angstrom": 0.043, "structure_from_learned_potential": {"lattice_angstrom": [[11.72, 0.0, 0.0], [0.0, 11.72, 0.0], [0.0, 0.0, 11.72]], "sites_fractional": [["La", 0.0527, 0.4676, 0.9574], ["Y", 0.3869, 0.9516, 0.0763], ["La", 0.5595, 0.2639, 0.9732], ["Y", 0.3627, 0.5203, 0.9371], ["Y", 0.5025, 0.5631, 0.1812], ["O", 0.7274, 0.7841, 0.0057], ["O", 0.0136, 0.8573, 0.1677], ["Y", 0.2134, 0.9684, 0.5832], ["O", 0.4879, 0.1569, 0.6647], ["O", 0.3552, 0.8517, 0.4972], ["O", 0.4752, 0.39, 0.8408], ["N", 0.356, 0.1225, 0.1547], ["O", 0.3227, 0.6368, 0.2424], ["Y", 0.4841, 0.0053, 0.5031], ["O", 0.2273, 0.4793, 0.4472], ["N", 0.7593, 0.5673, 0.5687], ["O", 0.0232, 0.2634, 0.4837], ["O", 0.0142, 0.7855, 0.8102], ["Y", 0.432, 0.2759, 0.245], ["N", 0.3091, 0.1011, 0.4716], ["Y", 0.6902, 0.0648, 0.2969], ["O", 0.3046, 0.9104, 0.7496], ["La", 0.6119, 0.4963, 0.7065], ["O", 0.75, 0.9618, 0.1526], ["Y", 0.0271, 0.2209, 0.689], ["N", 0.0571, 0.4195, 0.1566], ["Y", 0.4147, 0.5285, 0.4572], ["Y", 0.9382, 0.0821, 0.4536], ["O", 0.5009, 0.7728, 0.1256], ["O", 0.5419, 0.566, 0.9969], ["Y", 0.5551, 0.7391, 0.9379], ["O", 0.2284, 0.6818, 0.6711], ["O", 0.0606, 0.0814, 0.3034], ["Y", 0.4541, 0.0219, 0.7912], ["N", 0.8781, 0.104, 0.637], ["Y", 0.7003, 0.1442, 0.6755], ["Y", 0.8623, 0.6517, 0.701], ["Y", 0.1713, 0.0403, 0.8938], ["O", 0.6324, 0.1215, 0.4732], ["N", 0.7, 0.328, 0.619], ["Y", 0.9244, 0.5605, 0.2166], ["O", 0.5988, 0.2126, 0.1915], ["O", 0.2236, 0.2802, 0.2896], ["Y", 0.7169, 0.8183, 0.4783], ["Y", 0.2415, 0.0619, 0.2962], ["Y", 0.9751, 0.8108, 0.3514], ["Y", 0.4053, 0.7605, 0.6563], ["O", 0.0876, 0.1359, 0.0454], ["Y", 0.8533, 0.2086, 0.9322], ["N", 0.703, 0.5336, 0.1861], ["N", 0.1076, 0.0552, 0.7205], ["Y", 0.7412, 0.3334, 0.2029], ["O", 0.2283, 0.8823, 0.9919], ["O", 0.9865, 0.5055, 0.6612], ["O", 0.7171, 0.6207, 0.8211], ["N", 0.7436, 0.3415, 0.0109], ["O", 0.2883, 0.8898, 0.2287], ["Y", 0.4233, 0.7927, 0.3277], ["Y", 0.1878, 0.751, 0.1481], ["Y", 0.2106, 0.7548, 0.8435], ["N", 0.542, 0.6488, 0.3582], ["N", 0.918, 0.5954, 0.0249], ["O", 0.0428, 0.9219, 0.5102], ["O", 0.5398, 0.907, 0.6556], ["O", 0.8924, 0.0085, 0.9596], ["Y", 0.9521, 0.0399, 0.1498], ["Y", 0.0108, 0.2839, 0.289], ["Y", 0.7067, 0.9762, 0.975], ["Y", 0.1699, 0.5089, 0.6462], ["O", 0.1967, 0.6331, 0.9945], ["N", 0.3287, 0.1506, 0.8945], ["O", 0.5226, 0.9312, 0.942], ["Y", 0.2327, 0.2832, 0.4816], ["N", 0.5787, 0.9082, 0.3525], ["N", 0.6777, 0.135, 0.8704], ["O", 0.2334, 0.4508, 0.8248], ["O", 0.9788, 0.3053, 0.8482], ["N", 0.854, 0.18, 0.2484], ["Y", 0.5503, 0.2818, 0.5168], ["Y", 0.3456, 0.29, 0.7495], ["La", 0.929, 0.7866, 0.9893], ["Y", 0.7375, 0.5341, 0.9972], ["N", 0.3696, 0.4045, 0.117], ["O", 0.3953, 0.3689, 0.5714], ["O", 0.0772, 0.6576, 0.2749], ["O", 0.8264, 0.8173, 0.6288], ["N", 0.8142, 0.7148, 0.3359], ["O", 0.8629, 0.4216, 0.3489], ["Y", 0.7027, 0.5571, 0.3818], ["Y", 0.6811, 0.7885, 0.2058], ["O", 0.1846, 0.3128, 0.6542], ["Y", 0.863, 0.408, 0.5451], ["Y", 0.9545, 0.9373, 0.6914], ["Y", 0.2101, 0.4858, 0.2515], ["Y", 0.244, 0.2419, 0.0635], ["O", 0.3988, 0.6942, 0.8463], ["O", 0.8297, 0.9488, 0.3881], ["O", 0.5277, 0.399, 0.3638], ["O", 0.4792, 0.6008, 0.6089]]}, "structure_after_r2scan": {"lattice_angstrom": [[11.658, 0.148, 0.415], [0.148, 11.779, -0.153], [0.415, -0.153, 11.651]], "sites_fractional": [["La", 0.0575, 0.4591, 0.957], ["Y", 0.3847, 0.9427, 0.0763], ["La", 0.5395, 0.2689, 0.9768], ["Y", 0.3643, 0.5213, 0.9419], ["Y", 0.4996, 0.5443, 0.1918], ["O", 0.7274, 0.7837, 0.0077], ["O", 0.0193, 0.8523, 0.167], ["Y", 0.2171, 0.9605, 0.5793], ["O", 0.4891, 0.1602, 0.6585], ["O", 0.3684, 0.8559, 0.5021], ["O", 0.4712, 0.3892, 0.8365], ["N", 0.3467, 0.1121, 0.1575], ["O", 0.3197, 0.6291, 0.2272], ["Y", 0.4847, 0.0142, 0.4992], ["O", 0.22, 0.4756, 0.4501], ["N", 0.7672, 0.5751, 0.5743], ["O", 0.0156, 0.2611, 0.4887], ["O", 0.0285, 0.7866, 0.8183], ["Y", 0.4179, 0.2588, 0.2533], ["N", 0.3035, 0.1022, 0.4647], ["Y", 0.6971, 0.0627, 0.295], ["O", 0.3174, 0.9118, 0.7487], ["La", 0.6119, 0.5048, 0.7163], ["O", 0.7699, 0.9519, 0.1537], ["Y", 0.019, 0.2212, 0.7027], ["N", 0.0598, 0.4153, 0.1542], ["Y", 0.4042, 0.532, 0.4647], ["Y", 0.9576, 0.0723, 0.4751], ["O", 0.5038, 0.7936, 0.1304], ["O", 0.5371, 0.5681, 0.0062], ["Y", 0.5615, 0.736, 0.9395], ["O", 0.254, 0.6727, 0.659], ["O", 0.0382, 0.0965, 0.2912], ["Y", 0.4722, 0.0271, 0.7921], ["N", 0.8745, 0.1066, 0.6538], ["Y", 0.697, 0.1594, 0.679], ["Y", 0.8656, 0.659, 0.6985], ["Y", 0.1898, 0.0281, 0.8797], ["O", 0.6366, 0.1297, 0.4684], ["N", 0.6971, 0.3378, 0.6147], ["Y", 0.9162, 0.5568, 0.2189], ["O", 0.5931, 0.1984, 0.2042], ["O", 0.2086, 0.2779, 0.2904], ["Y", 0.7266, 0.8494, 0.4972], ["Y", 0.22, 0.0515, 0.301], ["Y", 0.9768, 0.8093, 0.3481], ["Y", 0.4273, 0.7627, 0.6502], ["O", 0.1001, 0.1163, 0.0327], ["Y", 0.8373, 0.2141, 0.9619], ["N", 0.7063, 0.5424, 0.1951], ["N", 0.1005, 0.0482, 0.7191], ["Y", 0.7188, 0.3389, 0.2074], ["O", 0.237, 0.8732, 0.9877], ["O", 0.9876, 0.5082, 0.6643], ["O", 0.7167, 0.6297, 0.8268], ["N", 0.7138, 0.3506, 0.0153], ["O", 0.2796, 0.8833, 0.2321], ["Y", 0.4236, 0.7983, 0.3223], ["Y", 0.1904, 0.7441, 0.1466], ["Y", 0.2216, 0.747, 0.8397], ["N", 0.5215, 0.647, 0.3568], ["N", 0.9183, 0.5896, 0.0281], ["O", 0.0853, 0.9305, 0.4576], ["O", 0.5637, 0.909, 0.6359], ["O", 0.8863, 0.9965, 0.9359], ["Y", 0.9596, 0.0366, 0.1346], ["Y", 0.9936, 0.2819, 0.2759], ["Y", 0.7006, 0.9751, 0.9848], ["Y", 0.1721, 0.5064, 0.6502], ["O", 0.1984, 0.6316, 0.9893], ["N", 0.3336, 0.1516, 0.889], ["O", 0.5262, 0.9229, 0.9331], ["Y", 0.2162, 0.2819, 0.4811], ["N", 0.5859, 0.9138, 0.3507], ["N", 0.66, 0.1272, 0.8736], ["O", 0.2385, 0.4562, 0.8228], ["O", 0.9669, 0.3025, 0.8669], ["N", 0.8553, 0.2003, 0.1681], ["Y", 0.5525, 0.291, 0.5126], ["Y", 0.3432, 0.2911, 0.7457], ["La", 0.9314, 0.7792, 0.9978], ["Y", 0.7366, 0.5361, 0.0025], ["N", 0.3729, 0.3874, 0.1186], ["O", 0.3869, 0.3718, 0.5712], ["O", 0.0719, 0.6499, 0.2747], ["O", 0.8557, 0.8302, 0.6268], ["N", 0.807, 0.7253, 0.3459], ["O", 0.8505, 0.4133, 0.3487], ["Y", 0.6915, 0.5772, 0.3976], ["Y", 0.6818, 0.7863, 0.2105], ["O", 0.1759, 0.311, 0.6622], ["Y", 0.8648, 0.4135, 0.5437], ["Y", 0.9364, 0.9531, 0.7456], ["Y", 0.2039, 0.4818, 0.2542], ["Y", 0.2398, 0.2311, 0.0671], ["O", 0.4149, 0.6852, 0.8377], ["O", 0.8378, 0.9661, 0.3967], ["O", 0.5195, 0.3985, 0.3544], ["O", 0.5045, 0.598, 0.5945]]}, "run_times": ["r²SCAN and HSE06 on the channel in our DFT code, 2 runs (3 to 12 atoms): 8 to 30 s each on 16 vCPUs (AMD EPYC, Intel Xeon).", "melt, quench and vibrations of the glass with PET-MAD, 6 runs (99 atoms): 1,767 to 1,987 s each on 4 vCPUs (AMD EPYC).", "r²SCAN relaxation of the glass in our DFT code, 6 runs (99 atoms): 132 to 660 s each on 16 vCPUs (AMD EPYC, Intel Xeon).", "levels of the glass in our DFT code, once with HSE06 and twice with dielectric-dependent PBE0, 6 runs (99 atoms): 228 to 455 s each on 16 vCPUs (AMD EPYC).", "melt and quench of the film with PET-MAD, 16 runs (122 atoms): 691 to 2,136 s each on 4 vCPUs (AMD EPYC, Intel Xeon).", "relaxation of the sheet on the film with PET-MAD and D3, 16 runs (158 atoms): 229 to 1,014 s each on 4 vCPUs (AMD EPYC, Intel Xeon).", "r²SCAN+rVV10 relaxation of the stack in our DFT code, 16 runs (158 atoms): 66 to 253 s each on 16 vCPUs (AMD EPYC, Intel Xeon)."]}